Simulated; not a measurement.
{"formula": "Cs4La3PuTe8", "space_group": "R-3m", "property": "effective masses", "method": {"name": "r²SCAN+rVV10 without spin–orbit coupling or phonons, as the bare bands' conductivity masses, averaged over each edge's carriers at 300 K", "program": "The DFT code and BoltzTraP2 26.3.1"}, "notes": ["A carrier's mass is the harmonic mean over directions.", "The distance to the next band is the least at one k-point, among the states within 0.1 eV of the edge.", "The masses are averaged over magnetic domains.", "A density-of-states mass is that of one band with both spins which would hold as many carriers.", "The moments are held in their order, which a real crystal may have lost at 300 K. Another order, even of nearly the same energy, can halve or double a heavy mass.", "Values are capped at 50 mₑ. A heavier mass is only rough, and the interpolation's noise can make it far too light.", "The calculated cell is nearly 4 copies of a smaller one. That folds the bands, so the next band can be the same one, brought from another wavevector.", "In reality an actinide's 5f bands are much changed by spin–orbit coupling and by correlation, which are left out, so the figures for any edge that is made of them are only a rough guide.", "The remaining notes are on the crystal's structure and ground state.", "A partly filled 5f shell has several states in r²SCAN, and a calculation can end in one that is up to 0.1 eV per atom above the lowest, with another gap and another ranking of the magnetic orders.", "With moments on an open 5f shell, the gap in r²SCAN+rVV10 was typically one to two thirds of HSE06's in our tests, both without spin–orbit coupling, which may narrow them.", "r²SCAN+rVV10 can choose the wrong magnetic order, or give one to a crystal that really has none."], "caution": "Some of these results are doubtful; see the notes after them.", "structure": {"cell": {"a": 9.409, "c": 26.529}, "sites": [["Cs", "3a", 0, 0, 0], ["Cs", "9e", 0.5, 0, 0], ["La", "9d", 0.5, 0, 0.5], ["Pu", "3b", 0, 0, 0.5], ["Te", "6c", 0, 0, 0.2332], ["Te", "18h", 0.1639, 0.8361, 0.5655]], "relaxed_in": "r²SCAN+rVV10", "starting_structure": "a calculated one from the Alexandria database"}, "values": {"electron_mass_mₑ": 12, "electron_masses_by_direction_mₑ": {"in the ab plane": 8.3, "along c": "over 50"}, "electron_density_of_states_mass_mₑ": 8.2, "effective_density_of_conduction_states_at_300_K_per_cm3": 5.9e+20, "distance_to_the_next_conduction_band_of_its_spin_eV": 0.0, "distance_to_the_conduction_bottom_of_the_other_spin_eV": 0.68, "hole_mass_mₑ": 6.5, "hole_masses_by_direction_mₑ": {"in the ab plane": 4.8, "along c": 27}, "hole_density_of_states_mass_mₑ": 2.4, "effective_density_of_valence_states_at_300_K_per_cm3": 9.1e+19, "distance_to_the_next_valence_band_of_its_spin_eV": 0.0, "distance_to_the_valence_top_of_the_other_spin_eV": 0.4}, "ground_state": {"method": "r²SCAN+rVV10", "program": "dft", "energy_above_hull_meV_per_atom": 1, "magnetic_order": "ferromagnetic", "kind_of_order_is_decided_in_this_method": false}, "notes_on_the_results": {"notes": ["Electrons: 8.28 mₑ in the ab plane and 80 along c, with a harmonic mean of 11.8. Their density-of-states mass, that of one band with both spins which would hold as many carriers as all their valleys do, is 8.23 mₑ. At the edge's own wavevector, the next band of its spin lies 0.09 eV higher. Among the states within 0.1 eV of the edge, that vertical distance falls to zero. The other spin's edge lies about 0.68 eV higher.", "The gap of these bands, 0.88 eV, is well under HSE06's, 1.92, so their edges may be other states than the real ones, or have other shapes.", "The remaining notes are on the crystal's structure and ground state.", "The ground state's moments on plutonium are the spins alone, without the orbital moments that spin–orbit coupling brings. The real moments on plutonium, and their order, may be quite different, or they may vanish.", "The magnetic order is undecided, since the lowest states are too close to rank with confidence."], "on_the_method": {"known_error": "We have no test on magnets or on bands as narrow as its electrons' and holes', whose masses depend strongly on the functional, and whose real carriers often hop as small polarons."}}, "run_times": {"this_property": ["r²SCAN+rVV10 single point with band energies, 6 runs (16 atoms, 60 k-points, spin-polarised): from 87 s (bands at 1 k-point) to 3.9 min (bands at 320 k-points) on 16 vCPUs (AMD EPYC), summing to 16 min.", "BoltzTraP2, band interpolation and Boltzmann transport (16 atoms, 9 bands, 363 irreducible k-points): 3 s on 4 vCPUs (AMD EPYC).", "Together these used 4.4 vCPU-hours."]}}